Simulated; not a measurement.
{"molecule": "Hf(SiH3)4", "what": "How tetrakis(silyl)hafnium ionises, takes up an electron and breaks into ions, in the gas", "formula": "H12HfSi4", "ligands": {"SiH3": "silyl"}, "about": "Each species is calculated as one molecule in vacuum, in its lowest form found. Molecules are chosen to fill series, and some have never been made.", "series": ["The ions of M(SiH3)4, in the gas", "The ions of HfX4, in the gas", "The ions of Hf(SiH3)₄₋ₙClₙ, in the gas", "The ions of Hf(SiH3)₄₋ₙ(NMe2)ₙ, in the gas", "The ions of Hf(SiH3)₄₋ₙ(OMe)ₙ, in the gas", "Ions by the loss of SiH3 from M(SiH3)4, in the gas", "Ions by the loss of X from HfX4, in the gas"], "method": {"program": "PySCF 2.15.1, with density fitting. Our own code converges most of its orbitals, by direct minimisation, moves the atoms, and does some of its sums in a faster order.", "structures": "Relaxed in ωB97X-D3(BJ) and def2-TZVP (def2-SVP on C and H past 12 atoms), with core potentials beyond Kr, and with diffuse s and p functions for an anion. Differences of its forces gave the harmonic vibrations. Hirshfeld's charges and spins rest on spherical, spin-restricted Hartree–Fock atoms in their ground configurations, with fractional fillings.", "search": "A neutral's shapes, conformers and spins were searched with the learned potential OrbMol-v2, and then with DFT. Each ion was relaxed in its likely spins, first in def2-SVP, from the neutral's structure, from forms that the potential proposed and, with up to 8 atoms, from stretched and bent ones. It's the lowest form that any start reached, even if its bonds changed. Other isomers weren't searched for, and may lie lower. For Hf(SiH3)4⁺ and Hf(SiH3)3⁺, a low form with other bonds that the search had passed over was then tried in ωB97M-V. Whatever its spin, such a further form is given only if, with the shared terms, it's over 0.05 eV below the first in ωB97M-V, and below it in another functional too.", "energies": "Differences of single points on those structures, with all electrons and scalar relativity (X2C), in x2c-TZVPPall with diffuse s, p and d functions (on H, x2c-TZVPall with a diffuse s). Each electronic state is the lowest found in ωB97X-D3(BJ), and the other methods start from it. Open shells are unrestricted, and so is a singlet where that was found to lower it. The main method is ωB97M-V, whose VV10 term is added after convergence, and B2GP-PLYP is a double hybrid. Each species has the spin that is lowest in ωB97M-V, unless all three other functionals put another lower. PBE0, and r²SCAN more so, tend to spread a hole or an extra electron too widely, which makes such ions too stable. An anion counts only if it holds its electron, in ωB97M-V and at its own structure, since the energy of one that doesn't depends on the basis.", "CCSD(T)": "On BHandHLYP's determinant of the same state, in x2c-QZVPPall with diffuse s to f functions (on H, x2c-TZVPPall with diffuse s and p). The empty orbitals are cut to the natural ones with fillings over about 10⁻⁴, and MP2 adds the rest. The valence is correlated, with the outer core of groups 1 to 12 and the filled d shell of groups 13 and 14. It isn't extrapolated to a complete basis.", "shared_terms": "Every method's value includes the same spin–orbit shift, from two-component X2C with Boettger's screening, in a split-valence basis, with 30% exact and 70% non-collinear Slater exchange, whose spin part is scaled where a transition metal's spin would otherwise change. In tests that scaling itself lowered a state by up to 0.14 eV (2% of an ionisation energy), and which states had it isn't recorded. The shift can also miss much of a degenerate level's lowering, which matters most in small radicals of heavy metals. Adiabatic values and thresholds are for 0 K, with the same unscaled zero-point energies. Vertical ones have none. An affinity is positive where the anion lies below the neutral.", "neutrals_whose_search_was_refined_in_PBE0-D3(BJ)_in_dft": ["Hf(SiH3)4", "Hf(SiH3)3", "SiH3"]}, "checks_against_measurements": ["On 24 measured vertical ionisation energies of transition metals' compounds (d⁰ and d¹⁰ halides and oxides, metallocenes and two carbonyls), ωB97M-V is off by a mean of 0.22 eV (2.3%), which passes the limit of 5% that was set beforehand, as do its trends. It had no case like this one, so this counts as unchecked.", "On 23 measured adiabatic ionisation energies of transition metals' compounds (small oxides, carbonyls, Cp compounds and three monofluorides), ωB97M-V is off by a mean of 0.22 eV (2.9%), which passes the limit of 5% that was set beforehand, as do its trends. It had no case like this one, so this counts as unchecked.", "On 36 measured adiabatic electron affinities of transition metals' compounds (mostly oxides and carbonyls, with only two halides), ωB97M-V is off by a mean of 0.20 eV (9.8%), which passes the limit of 12% that was set beforehand, as do its trends. It had no case like this one, so this counts as unchecked.", "On 14 measured vertical detachment energies (two thirds of them of metal halides' closed-shell anions), ωB97M-V is off by a mean of 0.13 eV (2.7%), but that is too few to judge. It gave no value for 1 more. Its mean signed error is -2.0%, and its largest is 0.22 eV. Its differences between related molecules are 17% off, and 5 of the 5 that are clearly not zero have the right sign. The other methods' mean errors are PBE0-D3(BJ) 11.1% on 14, r²SCAN-D4 15.0% on 14, B2GP-PLYP-D3(BJ) 5.4% on 14, CCSD(T) 1.2% on 14.", "On 16 measured thresholds of dissociative ionisation (of halomethanes, three hydrides and three carbonyls), ωB97M-V is off by a mean of 0.25 eV (2.1%), which passes the limit of 3% that was set beforehand, as do its trends. It had no case like this one, so this counts as unchecked.", "Vertical affinities and the other thresholds have no check of their own."], "check_of_the_search": "120 of these molecules, of up to 25 atoms, were drawn at random and calculated again from other starts, with twice the search. Of 63 main-group ones, 59 kept their ionisation energies and adiabatic affinity within 0.05 eV (about 0.5% of an ionisation energy), and in 1 a value changed by over 0.2 eV or only one search found the ion. Of 57 with a transition metal, 54 kept their ionisation energies and adiabatic affinity within 0.05 eV (about 0.5% of an ionisation energy), and in none a value changed by over 0.2 eV or only one search found the ion.", "check_in_a_second_code": "Psi4 1.11 repeated ωB97M-V's single points for 56 small molecules drawn at random, from its own first guess and with no search for the electronic state. Of 99 adiabatic ionisation energies and affinities, 88 agree within 0.02 eV (about 0.2% of an ionisation energy, or 1% of an affinity), and 9 differ by over 0.1 eV. In 8 of those Psi4's total energies are the higher, as they would be if it stopped in a higher state. The median difference is 0.3 meV. ", "doubts": ["Some of these results are doubtful; see the notes after them."], "ionisation": {"vertical_ionisation_energy": {"eV": {"ωB97M-V": 9.03, "PBE0-D3(BJ)": 8.71, "r²SCAN-D4": 8.53, "B2GP-PLYP-D3(BJ)": 8.93, "CCSD(T)": 9.17}, "agreement": "They agree on its sign, and span 0.64 eV (7% of ωB97M-V's).", "of_which_eV": {"spin–orbit": 0.0}}, "adiabatic_ionisation_energy": {"the_ion_is": "rearranged", "eV": {"ωB97M-V": 6.87, "PBE0-D3(BJ)": 6.75, "r²SCAN-D4": 6.73, "B2GP-PLYP-D3(BJ)": 6.89, "CCSD(T)": 7.02}, "agreement": "They agree on its sign, and span 0.29 eV (4% of ωB97M-V's).", "of_which_eV": {"zero-point": 0.13, "spin–orbit": 0.0}}, "the_ion's_relaxation_from_the_neutral's_structure_in_ωB97M-V_eV": -2.28, "the_orbital_that_is_emptied_in_ωB97M-V": {"percent_on": {"Si 3p": 55, "Hf 5d": 26, "H 1s": 9, "Si 3s": 5, "beyond the free atoms' filled and partly filled shells": 5}, "rms_radius_Å": 2.5, "without_that_electron_it_is_a": "doublet"}, "notes": ["Hf(SiH3)4⁺ has 3 new Hf–H contacts at a bonding distance (1.99, 2.06, 2.14 Å) and 1 new Si–Si contact at a bonding distance (2.35 Å).", "A spectrum is unlikely to show the adiabatic value, since that form is so unlike the neutral, and a barrier may lie between them.", "In the search's def2-SVP, the lowest form with the neutral's bonds is a doublet 1.8 eV higher, which may not be a minimum."]}, "attachment": {"vertical_electron_affinity": {"eV": {"ωB97M-V": 2.02, "PBE0-D3(BJ)": 1.93, "r²SCAN-D4": 1.92, "B2GP-PLYP-D3(BJ)": 1.81, "CCSD(T)": 1.9}, "agreement": "They agree on its sign, and span 0.21 eV (10% of ωB97M-V's).", "of_which_eV": {"spin–orbit": 0.01}}, "adiabatic_electron_affinity": {"eV": {"ωB97M-V": 2.3, "PBE0-D3(BJ)": 2.24, "r²SCAN-D4": 2.23, "B2GP-PLYP-D3(BJ)": 2.09, "CCSD(T)": 2.21}, "agreement": "They agree on its sign, and span 0.21 eV (9% of ωB97M-V's).", "of_which_eV": {"zero-point": 0.03, "spin–orbit": 0.0}}, "anion's_vertical_detachment_energy": {"eV": {"ωB97M-V": 2.49, "PBE0-D3(BJ)": 2.39, "r²SCAN-D4": 2.37, "B2GP-PLYP-D3(BJ)": 2.29, "CCSD(T)": 2.37}, "agreement": "They agree on its sign, and span 0.20 eV (8% of ωB97M-V's).", "of_which_eV": {"spin–orbit": 0.0}}, "the_ion's_relaxation_from_the_neutral's_structure_in_ωB97M-V_eV": -0.26, "the_extra_electron's_orbital_in_the_relaxed_anion_in_ωB97M-V": {"percent_on": {"Hf 5d": 85, "H 1s": 8, "beyond the free atoms' filled and partly filled shells": 7}, "rms_radius_Å": 1.8, "without_that_electron_it_is_a": "singlet"}}, "breaking": {"a_threshold_is": "The least energy that an electron has to bring, for two parts at rest in their lowest forms. An ion can appear later than that, since no barrier or rate of breaking is calculated, and attachment happens only at the molecule's resonances, which aren't calculated either. A negative threshold means that the step gives out energy. To break a bond into neutrals or an ion pair, an electron usually has to excite the molecule first, which can take several eV more than the energy given. Only the breaks that are listed were calculated, and another, such as one within a ligand or the loss of H2 or HX, may need less.", "breaks": [{"parts": [{"species": "Hf(SiH3)3", "name": "tris(silyl)hafnium", "spins": {"Hf(SiH3)3": "doublet", "Hf(SiH3)3⁺": "singlet", "Hf(SiH3)3⁻": "singlet"}, "in_ωB97M-V_eV": {"adiabatic ionisation energy, to Hf(SiH3)3⁺ (rearranged)": 6.6, "adiabatic electron affinity": 1.77}, "notes": ["Hf(SiH3)3⁺ has 1 new Hf–H contact at a bonding distance (2.06 Å).", "In the search's def2-SVP, the lowest form with the neutral's bonds is a singlet 0.1 eV higher, which may not be a minimum."]}, {"species": "SiH3", "name": "silyl radical", "spins": {"SiH3": "doublet", "SiH3⁺": "singlet", "SiH3⁻": "singlet"}, "in_ωB97M-V_eV": {"adiabatic ionisation energy": 7.97, "adiabatic electron affinity": 1.45}}], "thresholds": [{"bond dissociation energy at 0 K": "Hf(SiH3)4 → Hf(SiH3)3 + SiH3", "eV": {"ωB97M-V": 2.61, "PBE0-D3(BJ)": 2.55, "r²SCAN-D4": 2.48, "B2GP-PLYP-D3(BJ)": 2.59, "CCSD(T)": 2.62}, "agreement": "They agree on its sign, and span 0.14 eV (5% of ωB97M-V's).", "of_which_eV": {"zero-point": -0.06, "spin–orbit": -0.01}}, {"dissociative ionisation": "e⁻ + Hf(SiH3)4 → Hf(SiH3)3⁺ (rearranged) + SiH3 + 2 e⁻", "eV": {"ωB97M-V": 9.21, "PBE0-D3(BJ)": 9.15, "r²SCAN-D4": 9.08, "B2GP-PLYP-D3(BJ)": 9.2, "CCSD(T)": 9.28}, "agreement": "They agree on its sign, and span 0.20 eV (2% of ωB97M-V's).", "of_which_eV": {"zero-point": -0.04, "spin–orbit": 0.0}, "dissociation_energy_of_Hf(SiH3)4⁺_into_these_in_ωB97M-V_eV": 2.34}, {"dissociative ionisation": "e⁻ + Hf(SiH3)4 → Hf(SiH3)3 + SiH3⁺ + 2 e⁻", "eV": {"ωB97M-V": 10.58, "PBE0-D3(BJ)": 10.77, "r²SCAN-D4": 10.82, "B2GP-PLYP-D3(BJ)": 10.6, "CCSD(T)": 10.71}, "agreement": "They agree on its sign, and span 0.24 eV (2% of ωB97M-V's).", "of_which_eV": {"zero-point": -0.04, "spin–orbit": -0.01}, "dissociation_energy_of_Hf(SiH3)4⁺_into_these_in_ωB97M-V_eV": 3.71}, {"dissociative attachment": "e⁻ + Hf(SiH3)4 → Hf(SiH3)3⁻ + SiH3", "eV": {"ωB97M-V": 0.83, "PBE0-D3(BJ)": 0.86, "r²SCAN-D4": 0.78, "B2GP-PLYP-D3(BJ)": 1.0, "CCSD(T)": 0.89}, "agreement": "They agree on its sign, and span 0.22 eV (27% of ωB97M-V's).", "of_which_eV": {"zero-point": -0.08, "spin–orbit": -0.02}, "dissociation_energy_of_Hf(SiH3)4⁻_into_these_in_ωB97M-V_eV": 3.14}, {"dissociative attachment": "e⁻ + Hf(SiH3)4 → Hf(SiH3)3 + SiH3⁻", "eV": {"ωB97M-V": 1.16, "PBE0-D3(BJ)": 1.24, "r²SCAN-D4": 1.21, "B2GP-PLYP-D3(BJ)": 1.34, "CCSD(T)": 1.25}, "agreement": "They agree on its sign, and span 0.18 eV (16% of ωB97M-V's).", "of_which_eV": {"zero-point": -0.11, "spin–orbit": -0.01}, "dissociation_energy_of_Hf(SiH3)4⁻_into_these_in_ωB97M-V_eV": 3.46}, {"ion pair": "e⁻ + Hf(SiH3)4 → Hf(SiH3)3⁺ (rearranged) + SiH3⁻ + e⁻", "eV": {"ωB97M-V": 7.76, "PBE0-D3(BJ)": 7.83, "r²SCAN-D4": 7.81, "B2GP-PLYP-D3(BJ)": 7.96, "CCSD(T)": 7.91}, "agreement": "They agree on its sign, and span 0.20 eV (3% of ωB97M-V's).", "of_which_eV": {"zero-point": -0.09, "spin–orbit": 0.0}}]}], "notes": ["In ωB97M-V the lowest dissociative ionisation here is e⁻ + Hf(SiH3)4 → Hf(SiH3)3⁺ (rearranged) + SiH3 + 2 e⁻, at 9.21 eV. It's the lowest in the other methods too.", "Of the thresholds given, the lowest whose ion keeps its own bonds is e⁻ + Hf(SiH3)4 → Hf(SiH3)3 + SiH3⁺ + 2 e⁻, at 10.58 eV.", "In ωB97M-V the lowest dissociative attachment here is e⁻ + Hf(SiH3)4 → Hf(SiH3)3⁻ + SiH3, at 0.83 eV. It's the lowest in the other methods too."]}, "structures": [{"species": "Hf(SiH3)4", "spin": "singlet", "in_ωB97X-D3(BJ)": {"parts": [{"part": "Hf", "count": 1, "Hirshfeld_charge_e": 0.54}, {"part": "SiH3", "count": 4, "distances_Å": {"Hf–Si": 2.716}, "Hirshfeld_charge_e": -0.13}], "angles_degrees": {"Si–Hf–Si": [109, 110]}, "zero_point_energy_eV": 2.562, "atoms_Å": "Hf 0.000 0.000 0.000; Si 0.579 -0.089 -2.652; H 1.387 -1.297 -3.003; H -0.660 -0.132 -3.488; H 1.363 1.106 -3.089; Si -2.087 -1.655 0.526; H -2.168 -2.001 1.978; H -1.978 -2.943 -0.226; H -3.395 -1.036 0.149; Si -0.661 2.540 0.699; H -1.434 2.580 1.978; H -1.503 3.201 -0.344; H 0.551 3.395 0.891; Si 2.167 -0.798 1.428; H 2.098 -0.335 2.848; H 2.293 -2.288 1.458; H 3.439 -0.262 0.853"}}, {"species": "Hf(SiH3)4⁺", "spin": "doublet", "⟨S²⟩_in_ωB97M-V": 0.75, "starts_relaxed": {"by the learned potential": 18, "by DFT": 4}, "in_ωB97X-D3(BJ)": {"parts": [{"part": "Hf", "count": 1, "Hirshfeld_charge_e": 0.53, "Hirshfeld_spin": 0.61}, {"part": "SiH3", "count": 1, "distances_Å": {"Hf–Si": 2.746}, "Hirshfeld_charge_e": 0.21, "Hirshfeld_spin": 0.21}, {"part": "SiH3", "count": 1, "distances_Å": {"Hf–Si": 2.936}, "Hirshfeld_charge_e": 0.24, "Hirshfeld_spin": 0.09}, {"part": "SiH3", "count": 1, "distances_Å": {"Hf–Si": 2.51}, "Hirshfeld_charge_e": 0.09, "Hirshfeld_spin": 0.08}, {"part": "SiH3", "count": 1, "distances_Å": {"Hf–Si": 2.69}, "Hirshfeld_charge_e": -0.07, "Hirshfeld_spin": 0.01}], "angles_degrees": {"Si–Hf–Si": [49, 96, 101, 117, 120, 142]}, "zero_point_energy_eV": 2.689, "atoms_Å": "Hf 0.000 0.000 0.000; Si -0.115 -0.470 -2.703; H 0.892 -1.530 -2.930; H -0.431 0.322 -3.910; H 0.438 0.716 -1.800; Si -2.019 -1.361 -1.641; H -1.815 -1.133 -0.126; H -2.030 -2.832 -1.771; H -3.298 -0.689 -1.933; Si 0.100 2.507 0.064; H -0.219 3.271 1.299; H -1.256 1.619 -0.214; H 0.158 3.447 -1.084; Si 2.374 -0.416 1.196; H 2.598 0.367 2.439; H 2.553 -1.868 1.503; H 3.402 -0.035 0.183"}}, {"species": "Hf(SiH3)4⁻", "spin": "doublet", "⟨S²⟩_in_ωB97M-V": 0.75, "starts_relaxed": {"by the learned potential": 18, "by DFT": 3}, "in_ωB97X-D3(BJ)": {"parts": [{"part": "Hf", "count": 1, "Hirshfeld_charge_e": 0.3, "Hirshfeld_spin": 0.73}, {"part": "SiH3", "count": 4, "distances_Å": {"Hf–Si": 2.73}, "Hirshfeld_charge_e": -0.33, "Hirshfeld_spin": 0.07}], "angles_degrees": {"Si–Hf–Si": [106, 107, 108, 115]}, "zero_point_energy_eV": 2.528, "atoms_Å": "Hf 0.000 0.000 0.000; Si -0.150 2.562 0.929; H -1.500 3.199 1.141; H 0.614 3.650 0.219; H 0.451 2.568 2.313; Si -1.447 -1.565 1.707; H -1.133 -1.540 3.181; H -2.879 -1.091 1.655; H -1.566 -3.041 1.426; Si 2.661 -0.590 -0.133; H 3.110 -1.935 -0.645; H 3.277 0.373 -1.118; H 3.513 -0.411 1.098; Si -1.060 -0.404 -2.484; H -2.543 -0.219 -2.686; H -0.478 0.313 -3.675; H -0.847 -1.859 -2.824"}}], "notes_on_the_results": {"doubts": ["The methods disagree on the spin of Hf(SiH3)3⁻: the triplet is lower in PBE0-D3(BJ) and r²SCAN-D4, by up to 0.09 eV. The relaxed Hf(SiH3)3⁻ is taken as the singlet in every method.", "In ωB97M-V, Hf(SiH3)3⁻ is a mixture of spins (⟨S²⟩ is 0.43, against 0.00 for a pure singlet), and no energy is corrected for that."]}, "run_times": ["ωB97X-D3(BJ) relaxations of a neutral species, with its vibrations, and its single points in four functionals and with spin–orbit coupling, and its ions at that structure, its Hartree–Fock orbitals and its dipole in small fields, in PySCF, 2 runs (13 to 17 atoms): 1,163 to 1,187 s each on 8 vCPUs (Intel Xeon).", "CCSD(T) in a quadruple-zeta basis, in PySCF, 12 runs (13 to 17 atoms): 156 to 3,680 s each on 16 vCPUs (AMD EPYC, Intel Xeon).", "search over the ions' shapes, conformers and spins, with the learned potential OrbMol-v2, 3 runs (4 to 17 atoms): 14 to 52 s each on 4 vCPUs (AMD EPYC, Intel Xeon).", "ωB97X-D3(BJ) relaxations of a cation, with its vibrations, and its single points in four functionals and with spin–orbit coupling, in PySCF, 2 runs (13 to 17 atoms): 807 to 1,151 s each on 8 vCPUs (AMD EPYC).", "ωB97X-D3(BJ) relaxations of an anion, with its vibrations, and its single points in four functionals and with spin–orbit coupling, in PySCF, 2 runs (13 to 17 atoms): 1,631 to 1,805 s each on 8 vCPUs (AMD EPYC).", "ωB97X-D3(BJ) relaxations of a cation, with a single point in ωB97M-V, in PySCF (17 atoms): 83 s on 8 vCPUs (AMD EPYC).", "ωB97X-D3(BJ) relaxations of a cation, with a single point in ωB97M-V, in PySCF (13 atoms): 82 s on 4 vCPUs (AMD EPYC).", "ωB97X-D3(BJ) relaxations of a neutral species, with its vibrations, and its single points in four functionals and with spin–orbit coupling, and its ions at that structure, its Hartree–Fock orbitals and its dipole in small fields, in PySCF (4 atoms): 38 s on 4 vCPUs (Intel Xeon).", "CCSD(T) in a quadruple-zeta basis, in PySCF, 3 runs (4 atoms): 8 to 25 s each on 4 vCPUs (AMD EPYC).", "ωB97X-D3(BJ) relaxations of a cation, with its vibrations, and its single points in four functionals and with spin–orbit coupling, in PySCF (4 atoms): 35 s on 4 vCPUs (AMD EPYC).", "ωB97X-D3(BJ) relaxations of an anion, with its vibrations, and its single points in four functionals and with spin–orbit coupling, in PySCF (4 atoms): 55 s on 4 vCPUs (AMD EPYC)."]}